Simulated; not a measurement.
{"material": "amorphous Si₀.₆La₀.₄O₁.₈ on monolayer WSe₂", "family": "amorphous insulators on monolayer channels", "design": {"channel": "WSe2", "host": "Si", "guest": "La", "share": 0.4, "nitrogen": 0}, "what": "one periodic stack of amorphous Si₀.₆La₀.₄O₁.₈ and monolayer WSe₂, with two interfaces", "formula": "La18W12H8O85Se24Si27", "method": "A stack is periodic, with one perfect trigonal prismatic sheet of 12 formula units between the two faces of a film of the insulator. The film was melted and quenched alone by the learned potential PET-MAD, with every mass set to 25 u, and four hydrogens on each face, which extra anions balance (two H₂O in an oxide). Restraints kept it within 21 Å, the anions apart, and each hydrogen on an anion near its face. That potential, with D3's dispersion, laid the sheet on the film and set the stack's height. Then r²SCAN+rVV10 relaxed its atoms for up to about eight steps at Γ, and r²SCAN at one other k-point lined up the sheet and the film's middle by the potentials at their atoms. The insulator's edges are medians over 6 cells of the glass alone, which PET-MAD quenched and r²SCAN relaxed. They are from PBE0 with 1/ε∞ of exact exchange, in one snapshot of PET-MAD's zero-point and 300 K vibrations. The sheet is cut from the 2H crystal, as r²SCAN+rVV10 relaxes that. Its edges are the free sheet's in HSE06, each moved as spin–orbit coupling moves r²SCAN's. The code is our DFT code, but for the crystal, the spin–orbit shifts and the glass's ε∞, which are VASP's.", "check_against_measurements": {"summary": "This method failed its check, against 20 barriers for holes by photoemission on MoS₂ and WS₂ of one or more layers. A change of insulator was 1.31 eV off (root mean square), where 0.5 was allowed and predicting no change gives 1.28. The values were 1.0 eV off, and the worst, one each of TiO₂ and ZnO, 2.5 eV. Three changes of channel on silica were 0.95 eV off, against 0.57. Six conduction edges by internal photoemission were from 0.4 eV too low to 1.4 eV too high. These figures are from before hydrogen was tethered to the anions in the melt. The channel's gap, which the barrier for electrons subtracts, is unchecked, as are the density, the permittivity and the bonds.", "properties": {}}, "caveats": ["The barriers rest on the dipoles of the film's faces, which the potential and the assumed amount of hydrogen set, and the standard errors leave that out. The potential feels no long-range field, and nothing keeps a film unpolarised. So a stack's barriers are for the film's middle, between faces whose own can differ by 2 eV. An insulator that is grown on a sheet may meet it quite differently, and its screening of the sheet's gap isn't included.", "A stack has a gap if r²SCAN gives it over 0.3 eV at its one k-point. The others are averaged in, and the mean is unsound if they are the majority.", "By our own rule, a cell is partly crystallised if its cations' strongest Bragg peak is over half a perfect crystal's. Glassy ones have 0.15 to 0.4 of it, and some lie between.", "The hybrid's gaps of these glasses can miss those of real films by about 2 eV either way. Silica's is 9.9 eV against a measured 8.9 (Afanas'ev and Stesmans, 2000).", "The quick quench leaves defects in some films, such as molecules of water, or silicon with under four anions."], "against_photoemission": "This very pair wasn't compared. In the check's SiO₂ on multilayer WSe₂, the insulator's conduction edge over the channel's valence edge is 0.41 eV below one group's measured value. This design may miss by another amount.", "this_stack": {"electron_barrier_ev": 3.159, "hole_barrier_ev": 2.432, "r2scan_gap_at_one_k_point_ev": 2.235}, "mean_of_all_stacks": {"electron_barrier_ev": 2.546, "hole_barrier_ev": 3.045, "percent_with_a_gap": 100.0}, "partly_crystallised": false, "strongest_bragg_peak_of_the_cations": 0.142, "closest_pair_across_without_hydrogen": {"atoms": "Se–O", "angstrom": 2.89}, "hydrogens_on_no_anion": 0, "oxygens_with_two_or_more_hydrogens": 1, "silicons_with_under_four_anions": 0, "quench_ps": 14.4, "structure_from_learned_potential": {"lattice_angstrom": [[11.424, 0.0, 0.0], [-5.712, 9.894, 0.0], [0.0, 0.0, 26.584]], "sites_fractional": [["W", 0.181, 0.6779, 0.0527], ["Se", 0.8486, 0.3453, 0.9901], ["Se", 0.8479, 0.3435, 0.1153], ["W", 0.3462, 0.0094, 0.0531], ["Se", 0.0141, 0.6781, 0.9904], ["Se", 0.0155, 0.6781, 0.116], ["W", 0.1803, 0.1768, 0.0536], ["Se", 0.8475, 0.8428, 0.9903], ["Se", 0.8484, 0.8459, 0.1158], ["W", 0.3477, 0.5118, 0.0537], ["Se", 0.0154, 0.1775, 0.9903], ["Se", 0.0126, 0.177, 0.1155], ["W", 0.5123, 0.8427, 0.0522], ["Se", 0.1822, 0.5115, 0.9906], ["Se", 0.1797, 0.5107, 0.1159], ["W", 0.5153, 0.3456, 0.0539], ["Se", 0.1801, 0.0104, 0.9909], ["Se", 0.1807, 0.0102, 0.1161], ["W", 0.6815, 0.6787, 0.0538], ["Se", 0.3474, 0.3446, 0.992], ["Se", 0.3471, 0.3444, 0.1162], ["W", 0.8478, 0.0102, 0.0521], ["Se", 0.5147, 0.6762, 0.9906], ["Se", 0.5141, 0.679, 0.116], ["W", 0.6819, 0.1779, 0.0522], ["Se", 0.3466, 0.8443, 0.9898], ["Se", 0.3471, 0.8433, 0.1154], ["W", 0.8494, 0.5117, 0.0536], ["Se", 0.5139, 0.1781, 0.9911], ["Se", 0.5147, 0.1769, 0.1151], ["W", 0.0143, 0.8442, 0.0533], ["Se", 0.6837, 0.5132, 0.9924], ["Se", 0.6821, 0.5117, 0.1164], ["W", 0.0143, 0.3444, 0.0528], ["Se", 0.6803, 0.01, 0.9896], ["Se", 0.6802, 0.0094, 0.1133], ["O", 0.4028, 0.1729, 0.4402], ["O", 0.0654, 0.2035, 0.4901], ["O", 0.7372, 0.7183, 0.2598], ["Si", 0.6579, 0.8328, 0.7575], ["O", 0.2681, 0.05, 0.7979], ["La", 0.536, 0.6093, 0.3889], ["Si", 0.9982, 0.3758, 0.2996], ["O", 0.5016, 0.7212, 0.7399], ["Si", 0.9903, 0.1188, 0.5423], ["Si", 0.4028, 0.1667, 0.7703], ["La", 0.2338, 0.9583, 0.4324], ["O", 0.8337, 0.9489, 0.3124], ["O", 0.0432, 0.9461, 0.8471], ["O", 0.65, 0.1769, 0.6003], ["O", 0.2179, 0.5258, 0.5618], ["O", 0.3624, 0.2335, 0.7257], ["O", 0.8785, 0.6326, 0.7097], ["O", 0.721, 0.7887, 0.802], ["La", 0.9194, 0.7993, 0.7828], ["Si", 0.016, 0.6449, 0.323], ["O", 0.8342, 0.0788, 0.5337], ["Si", 0.215, 0.3385, 0.3466], ["O", 0.3141, 0.3584, 0.613], ["O", 0.366, 0.795, 0.5132], ["La", 0.7603, 0.5773, 0.5221], ["O", 0.8145, 0.5823, 0.8246], ["Si", 0.8659, 0.9645, 0.6779], ["O", 0.3276, 0.6392, 0.2735], ["O", 0.7838, 0.7086, 0.3547], ["O", 0.6094, 0.4853, 0.316], ["O", 0.3779, 0.3004, 0.5207], ["O", 0.5176, 0.4272, 0.4338], ["O", 0.1409, 0.197, 0.8099], ["O", 0.0052, 0.4992, 0.6739], ["O", 0.1337, 0.4615, 0.469], ["O", 0.5973, 0.9847, 0.4774], ["O", 0.5386, 0.3903, 0.9004], ["O", 0.3622, 0.4358, 0.8502], ["O", 0.019, 0.5068, 0.856], ["O", 0.9435, 0.3633, 0.2432], ["O", 0.8341, 0.0863, 0.6766], ["Si", 0.4603, 0.8491, 0.4613], ["La", 0.9545, 0.1837, 0.7594], ["O", 0.2153, 0.9082, 0.5119], ["O", 0.7359, 0.4528, 0.5999], ["Si", 0.8231, 0.885, 0.255], ["O", 0.3732, 0.8617, 0.4155], ["Si", 0.0599, 0.3069, 0.4498], ["O", 0.5312, 0.7149, 0.6379], ["O", 0.3962, 0.823, 0.6776], ["O", 0.6956, 0.1494, 0.2148], ["O", 0.3003, 0.5553, 0.6857], ["Si", 0.9095, 0.7545, 0.3947], ["O", 0.0592, 0.5307, 0.3195], ["O", 0.2811, 0.1841, 0.8806], ["Si", 0.976, 0.8836, 0.5857], ["La", 0.1319, 0.0041, 0.3056], ["O", 0.9781, 0.9677, 0.5337], ["Si", 0.0177, 0.6243, 0.7038], ["Si", 0.23, 0.7913, 0.5379], ["O", 0.5267, 0.143, 0.7616], ["O", 0.1403, 0.7897, 0.3068], ["O", 0.4785, 0.2665, 0.6086], ["O", 0.6802, 0.9826, 0.7594], ["Si", 0.4268, 0.3566, 0.5787], ["O", 0.5495, 0.5107, 0.5712], ["O", 0.5038, 0.7332, 0.4544], ["La", 0.4582, 0.6527, 0.5548], ["La", 0.596, 0.0665, 0.6915], ["O", 0.8409, 0.7336, 0.4484], ["O", 0.9237, 0.1903, 0.8529], ["Si", 0.2784, 0.8574, 0.6549], ["Si", 0.6329, 0.9984, 0.2398], ["O", 0.6706, 0.2255, 0.395], ["O", 0.0291, 0.9097, 0.3847], ["Si", 0.0194, 0.4809, 0.7938], ["O", 0.259, 0.8, 0.5974], ["O", 0.8805, 0.2815, 0.3385], ["O", 0.7276, 0.9319, 0.225], ["O", 0.4746, 0.9025, 0.2358], ["Si", 0.4115, 0.3297, 0.8619], ["O", 0.8777, 0.6006, 0.2908], ["Si", 0.7096, 0.957, 0.3384], ["La", 0.7284, 0.2063, 0.5194], ["O", 0.5816, 0.5111, 0.7176], ["La", 0.2167, 0.137, 0.658], ["La", 0.3831, 0.8579, 0.3185], ["O", 0.057, 0.1793, 0.5946], ["O", 0.3551, 0.0151, 0.6659], ["O", 0.1132, 0.3322, 0.3019], ["O", 0.139, 0.7722, 0.6859], ["O", 0.7687, 0.0507, 0.3882], ["O", 0.619, 0.3339, 0.4999], ["O", 0.1429, 0.2855, 0.7051], ["O", 0.2637, 0.2304, 0.3353], ["La", 0.6945, 0.4119, 0.7561], ["O", 0.4712, 0.3013, 0.8102], ["La", 0.5021, 0.2613, 0.3587], ["O", 0.133, 0.4343, 0.7936], ["Si", 0.0963, 0.5016, 0.5244], ["O", 0.121, 0.9508, 0.6096], ["O", 0.8781, 0.3575, 0.7739], ["Si", 0.4784, 0.3071, 0.4756], ["La", 0.3442, 0.4303, 0.7482], ["La", 0.1358, 0.3527, 0.8747], ["O", 0.9765, 0.9414, 0.2398], ["O", 0.6574, 0.2976, 0.681], ["O", 0.6806, 0.7393, 0.5282], ["O", 0.0566, 0.6203, 0.7647], ["La", 0.7016, 0.6271, 0.6503], ["O", 0.9946, 0.0006, 0.7143], ["O", 0.746, 0.8271, 0.7071], ["Si", 0.7995, 0.2095, 0.3892], ["O", 0.1003, 0.6471, 0.5196], ["O", 0.977, 0.6596, 0.3821], ["O", 0.8668, 0.8947, 0.6247], ["O", 0.6578, 0.0356, 0.301], ["O", 0.9001, 0.2636, 0.4387], ["La", 0.1062, 0.3883, 0.6358], ["Si", 0.7472, 0.6187, 0.3016], ["O", 0.9035, 0.7237, 0.5784], ["O", 0.5777, 0.8148, 0.3495], ["O", 0.3377, 0.4916, 0.3495], ["Si", 0.1735, 0.0859, 0.8347], ["Si", 0.4311, 0.701, 0.6835], ["O", 0.952, 0.3827, 0.5425], ["La", 0.7649, 0.9019, 0.4757], ["Si", 0.6368, 0.3039, 0.621], ["O", 0.1269, 0.2941, 0.3986], ["O", 0.3482, 0.0411, 0.3363], ["H", 0.3895, 0.6618, 0.2458], ["H", 0.3327, 0.572, 0.2953], ["H", 0.6406, 0.1595, 0.1894], ["H", 0.8558, 0.2886, 0.2332], ["H", 0.9541, 0.5345, 0.865], ["H", 0.7525, 0.5776, 0.8504], ["H", 0.5536, 0.3251, 0.9181], ["H", 0.8387, 0.1822, 0.8625]]}, "structure_after_r2scan": {"lattice_angstrom": [[11.424, 0.0, 0.0], [-5.712, 9.894, 0.0], [0.0, 0.0, 26.584]], "sites_fractional": [["W", 0.1797, 0.6808, 0.0542], ["Se", 0.8474, 0.348, 0.9913], ["Se", 0.8471, 0.346, 0.1171], ["W", 0.3455, 0.0119, 0.0543], ["Se", 0.0127, 0.6805, 0.9916], ["Se", 0.0144, 0.6807, 0.118], ["W", 0.18, 0.1797, 0.0552], ["Se", 0.8467, 0.8454, 0.9913], ["Se", 0.8468, 0.8477, 0.1175], ["W", 0.3472, 0.5136, 0.0551], ["Se", 0.015, 0.1799, 0.9914], ["Se", 0.0117, 0.1789, 0.1175], ["W", 0.5114, 0.8451, 0.0534], ["Se", 0.1809, 0.5135, 0.9919], ["Se", 0.1791, 0.5134, 0.1172], ["W", 0.5141, 0.3481, 0.0551], ["Se", 0.179, 0.0129, 0.9919], ["Se", 0.1801, 0.0126, 0.1178], ["W", 0.6804, 0.6811, 0.0551], ["Se", 0.3462, 0.3466, 0.9929], ["Se", 0.3467, 0.347, 0.1181], ["W", 0.8469, 0.0125, 0.0536], ["Se", 0.5134, 0.6783, 0.9914], ["Se", 0.5131, 0.6813, 0.1177], ["W", 0.681, 0.1802, 0.0536], ["Se", 0.3453, 0.8466, 0.9908], ["Se", 0.3463, 0.8458, 0.1171], ["W", 0.8482, 0.5141, 0.0551], ["Se", 0.5128, 0.1803, 0.9922], ["Se", 0.5136, 0.1793, 0.1167], ["W", 0.0129, 0.8465, 0.0548], ["Se", 0.6826, 0.5156, 0.9932], ["Se", 0.6812, 0.5145, 0.1181], ["W", 0.0129, 0.3459, 0.0544], ["Se", 0.6797, 0.0126, 0.9906], ["Se", 0.6789, 0.0112, 0.1148], ["O", 0.4032, 0.1783, 0.4386], ["O", 0.0639, 0.2007, 0.4907], ["O", 0.7368, 0.7167, 0.2578], ["Si", 0.6557, 0.8314, 0.7586], ["O", 0.2675, 0.0496, 0.7997], ["La", 0.5389, 0.6112, 0.3893], ["Si", 0.0018, 0.3749, 0.2994], ["O", 0.4996, 0.7207, 0.7406], ["Si", 0.9894, 0.116, 0.5431], ["Si", 0.4011, 0.1674, 0.772], ["La", 0.2357, 0.9616, 0.4314], ["O", 0.834, 0.9475, 0.311], ["O", 0.038, 0.9495, 0.8464], ["O", 0.6429, 0.1708, 0.6008], ["O", 0.2261, 0.5294, 0.5601], ["O", 0.361, 0.2328, 0.7268], ["O", 0.8779, 0.6301, 0.7098], ["O", 0.7162, 0.7863, 0.8038], ["La", 0.9133, 0.7958, 0.7837], ["Si", 0.0158, 0.6428, 0.3219], ["O", 0.8331, 0.0761, 0.5346], ["Si", 0.2151, 0.3345, 0.3473], ["O", 0.3109, 0.3557, 0.613], ["O", 0.3667, 0.7977, 0.5113], ["La", 0.7565, 0.5775, 0.5208], ["O", 0.8129, 0.5782, 0.8258], ["Si", 0.8639, 0.9609, 0.6787], ["O", 0.3352, 0.6356, 0.2735], ["O", 0.7844, 0.7081, 0.3524], ["O", 0.6103, 0.4829, 0.3136], ["O", 0.3802, 0.3031, 0.5205], ["O", 0.5254, 0.435, 0.4356], ["O", 0.1454, 0.2021, 0.8082], ["O", 0.0065, 0.4983, 0.6733], ["O", 0.135, 0.4598, 0.4676], ["O", 0.6002, 0.9893, 0.4768], ["O", 0.5322, 0.3846, 0.9033], ["O", 0.3606, 0.4384, 0.8541], ["O", 0.0172, 0.5055, 0.8555], ["O", 0.9473, 0.3624, 0.2428], ["O", 0.8301, 0.0814, 0.6768], ["Si", 0.4634, 0.8541, 0.4601], ["La", 0.9546, 0.1843, 0.7584], ["O", 0.2114, 0.9066, 0.5105], ["O", 0.7349, 0.447, 0.5972], ["Si", 0.8226, 0.8835, 0.2538], ["O", 0.3765, 0.867, 0.414], ["Si", 0.0592, 0.3037, 0.4498], ["O", 0.5354, 0.7184, 0.639], ["O", 0.3953, 0.822, 0.6771], ["O", 0.6985, 0.1517, 0.2144], ["O", 0.302, 0.5546, 0.6848], ["Si", 0.91, 0.7542, 0.3925], ["O", 0.0617, 0.5305, 0.3187], ["O", 0.2737, 0.1837, 0.8818], ["Si", 0.9744, 0.88, 0.5862], ["La", 0.1356, 0.0033, 0.3019], ["O", 0.9767, 0.965, 0.5342], ["Si", 0.0181, 0.623, 0.7033], ["Si", 0.2302, 0.7917, 0.5366], ["O", 0.5271, 0.1467, 0.7633], ["O", 0.1408, 0.7881, 0.306], ["O", 0.4769, 0.2678, 0.6086], ["O", 0.6787, 0.9815, 0.7601], ["Si", 0.426, 0.359, 0.5787], ["O", 0.5488, 0.5138, 0.5722], ["O", 0.5079, 0.7393, 0.4526], ["La", 0.4652, 0.6642, 0.5555], ["La", 0.5929, 0.0655, 0.6924], ["O", 0.8405, 0.7359, 0.446], ["O", 0.9219, 0.1869, 0.8529], ["Si", 0.2781, 0.857, 0.654], ["Si", 0.6347, 0.9996, 0.239], ["O", 0.673, 0.2268, 0.3931], ["O", 0.0316, 0.908, 0.3819], ["Si", 0.0188, 0.4808, 0.7933], ["O", 0.2625, 0.802, 0.596], ["O", 0.8853, 0.2798, 0.3385], ["O", 0.7281, 0.9321, 0.2237], ["O", 0.4761, 0.9056, 0.2345], ["Si", 0.4063, 0.3291, 0.8641], ["O", 0.879, 0.6, 0.2887], ["Si", 0.7105, 0.9565, 0.3371], ["La", 0.7322, 0.2086, 0.5215], ["O", 0.5822, 0.5115, 0.7185], ["La", 0.2169, 0.1359, 0.6577], ["La", 0.3824, 0.8551, 0.3171], ["O", 0.0548, 0.1754, 0.5957], ["O", 0.3554, 0.0146, 0.6659], ["O", 0.118, 0.3332, 0.3016], ["O", 0.1382, 0.7704, 0.6845], ["O", 0.7693, 0.0492, 0.3872], ["O", 0.6196, 0.3311, 0.4995], ["O", 0.1413, 0.2854, 0.7045], ["O", 0.2632, 0.2261, 0.3353], ["La", 0.6911, 0.4098, 0.7567], ["O", 0.466, 0.302, 0.812], ["La", 0.5059, 0.2628, 0.357], ["O", 0.1322, 0.4338, 0.7932], ["Si", 0.1019, 0.5019, 0.5234], ["O", 0.1194, 0.9461, 0.6102], ["O", 0.8777, 0.3575, 0.773], ["Si", 0.4805, 0.3096, 0.4753], ["La", 0.3407, 0.4282, 0.7487], ["La", 0.132, 0.3532, 0.8741], ["O", 0.9755, 0.9396, 0.2379], ["O", 0.6567, 0.298, 0.6806], ["O", 0.6804, 0.7396, 0.5252], ["O", 0.0585, 0.6207, 0.7641], ["La", 0.7022, 0.6251, 0.651], ["O", 0.9939, 0.9995, 0.7147], ["O", 0.7458, 0.8245, 0.709], ["Si", 0.8012, 0.2089, 0.3888], ["O", 0.1024, 0.6456, 0.5188], ["O", 0.9742, 0.656, 0.3806], ["O", 0.8651, 0.89, 0.6257], ["O", 0.6603, 0.0365, 0.2998], ["O", 0.8991, 0.2609, 0.4391], ["La", 0.109, 0.3903, 0.6342], ["Si", 0.7476, 0.6174, 0.2996], ["O", 0.9001, 0.7202, 0.5779], ["O", 0.5781, 0.8146, 0.3479], ["O", 0.3394, 0.4865, 0.3516], ["Si", 0.1708, 0.0875, 0.8344], ["Si", 0.4318, 0.7011, 0.6839], ["O", 0.9601, 0.3813, 0.5431], ["La", 0.7686, 0.9066, 0.474], ["Si", 0.6338, 0.3013, 0.6206], ["O", 0.1237, 0.2867, 0.3985], ["O", 0.3533, 0.0414, 0.3329], ["H", 0.4002, 0.6555, 0.2471], ["H", 0.3359, 0.5676, 0.2962], ["H", 0.6409, 0.165, 0.1914], ["H", 0.8591, 0.2882, 0.233], ["H", 0.9513, 0.5324, 0.8643], ["H", 0.7502, 0.5729, 0.8514], ["H", 0.5638, 0.3222, 0.9102], ["H", 0.8319, 0.1691, 0.8602]]}, "definitions": "The barrier for holes is the channel's valence edge less the insulator's, and that for electrons is the insulator's conduction edge less the channel's. By our own rule, the glass's valence edge passes over one filled level for every 20 anions, which in oxides usually puts it 0.2 to 0.7 eV under the highest, and with nitrogen can put it further. Its conduction edge passes over up to as many empty levels that are spread over fewer than ten atoms.", "run_times": ["r²SCAN and HSE06 on the channel in our DFT code, 2 runs (3 to 12 atoms): 24 to 45 s each on 16 vCPUs (AMD EPYC, Intel Xeon).", "melt, quench and vibrations of the glass with PET-MAD, 6 runs (112 atoms): 1,949 to 2,708 s each on 4 vCPUs (AMD EPYC).", "r²SCAN relaxation of the glass in our DFT code, 6 runs (112 atoms): 209 to 543 s each on 16 vCPUs (AMD EPYC).", "levels of the glass in our DFT code, once with HSE06 and twice with dielectric-dependent PBE0, 6 runs (112 atoms): 307 to 638 s each on 16 vCPUs (AMD EPYC).", "melt and quench of the film with PET-MAD, 16 runs (138 atoms): 1,611 to 3,012 s each on 4 vCPUs (AMD EPYC).", "relaxation of the sheet on the film with PET-MAD and D3, 16 runs (174 atoms): 402 to 832 s each on 4 vCPUs (AMD EPYC).", "r²SCAN+rVV10 relaxation of the stack in our DFT code, 16 runs (174 atoms): 75 to 143 s each on 16 vCPUs (AMD EPYC, Intel Xeon)."]}